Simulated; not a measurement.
{"formula": "Mg8GaAl2", "space_group": "Immm", "property": "orbital make-up of the electronic states", "method": {"name": "r²SCAN, with Löwdin's projections of the states", "program": "our DFT code", "known_error": "In our tests on 61 crystals, our DFT code and VASP agreed within 0.05 eV on a centre and 1 point on a share nine times in ten, but another choice of orbitals often changes a share by 10 to 60% of itself, and typically moves a centre by 0.1 eV, or by 0.3 for an early metal's d and 0.7 for a metal's p."}, "notes": ["Our DFT code projects the states on free atoms' orbitals, made orthogonal by Löwdin's method, and our own script averages over energy, so counts and shares are approximate.", "A shell's centre is the mean energy of the middle 80% of its filled states, over all its element's atoms, and its marks are the means around their 10% and 90% points. Its count includes its share of the bonds, so a formally empty shell has one too.", "Energies are from the Fermi level, and states are counted down to −17 eV. A shell may have gaps between its marks, so its centre is a mean and needn't be a level. Weight in a distant band can pull a mark far out, and the centre too.", "Densities of states are of both spins, and are converged to about 5%, except beside narrow peaks and in dips. Those at the Fermi level are averaged over about 0.1 eV, so beside a steep edge they take in its tail."], "caution": "Some of these results are doubtful; see the notes after them.", "values": {"filled_shells": {"Ga 4s": {"electrons_per_atom": 1.6, "centre_eV": -6.58, "lower_mark_eV": -8.2, "upper_mark_eV": -2.7}, "Ga 4p": {"electrons_per_atom": 3.9, "centre_eV": -2.53, "lower_mark_eV": -4.8, "upper_mark_eV": -0.7}, "Al 3p": {"electrons_per_atom": 3.8, "centre_eV": -2.53, "lower_mark_eV": -4.9, "upper_mark_eV": -0.6}}, "states_at_the_fermi_level_per_eV_per_atom": 0.34, "mean_states_per_eV_per_atom_in_ranges_from_the_fermi_level": {"−1.5 to 0 eV": 0.33, "−0.3 to 0 eV": 0.32, "0 to 0.3 eV": 0.33, "0 to 1.5 eV": 0.38}, "shares_at_the_fermi_level_percent": {"Al 3p": 25, "Ga 4p": 11, "Ga 4s": 2, "the rest": 62}, "states_at_the_fermi_level_per_eV_per_atom_of_its_element": {"Ga 4s": 0.057, "Ga 4p": 0.43, "Al 3p": 0.47}}, "structure": {"cell": {"a": 4.848, "b": 6.568, "c": 14.417}, "sites": [["Mg", "4g", 0, 0.2615, 0], ["Mg", "4i", 0, 0, 0.1783], ["Mg", "8l", 0, 0.2361, 0.3544], ["Ga", "2b", 0, 0.5, 0.5], ["Al", "4j", 0.5, 0, 0.3197]], "relaxed_in": "r²SCAN", "starting_structure": "a calculated one from the Alexandria database"}, "ground_state": {"method": "r²SCAN", "program": "our DFT code", "energy_above_hull_meV_per_atom": 44, "magnetic_order": "none"}, "notes_on_the_results": {"notes": ["Within 1.5 eV of the Fermi level the density of states, per eV and atom and averaged over about 0.1 eV, is highest (0.47) at +1.30 eV. Within 1.5 eV of the Fermi level it is lowest (0.32) at −0.05 eV.", "The rest of the states lies in shells that aren't named, such as most elements' outer s, or in no orbital, as between the atoms. At the Fermi level it is so large that the named shells are a poor description. Most metals' empty p shells aren't projected on, so their neighbours' counts and shares take in part of that weight."]}, "run_times": {"this_property": ["Our DFT code, r²SCAN single point with density of states (11 atoms, 8×8×8 k-mesh, 14×14×14 k-mesh for the density of states): 38 s on 16 vCPUs (AMD EPYC)."]}}